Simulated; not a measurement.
{"formula": "In4Ga2Bi", "space_group": "Cmmm", "property": "plasma frequency and Fermi velocity", "method": {"name": "r²SCAN", "program": "The DFT code and BoltzTraP2 26.3.1", "known_error": "In our tests on 28 metals, its plasma frequencies missed the measured ones by 13% in the median and were mostly too high, most of all in the magnets Fe and FeSn, at 1.7 and 2.6 times the measured."}, "notes": ["BoltzTraP2 interpolated the bands from 1410 irreducible k-points. The sums over the Fermi surface are at 300 K, without spin–orbit coupling. The plasma frequency is Drude's, unscreened. All electrons are taken to have one mean free path λ, which isn't calculated. Correlations that make electrons heavier are left out."], "caution": "The crystal's structure or ground state is in some doubt; see the notes after the results.", "values": {"plasma_frequency_eV": 7.07, "rms_fermi_velocity_1e5_m_per_s": 10.8, "resistivity_times_mean_free_path_1e-16_ohm_m2": 11.2, "lowest_plasma_frequency_eV": 6.31, "highest_plasma_frequency_eV": 7.52, "resistivity_times_mean_free_path_along_best_axis_1e-16_ohm_m2": 10.1, "resistivity_times_mean_free_path_along_worst_axis_1e-16_ohm_m2": 13.6}, "structure": {"cell": {"a": 4.112, "b": 20.715, "c": 4.196}, "sites": [["In", "4i", 0, 0.0754, 0], ["In", "4j", 0, 0.329, 0.5], ["Ga", "4i", 0, 0.2113, 0], ["Bi", "2c", 0.5, 0, 0.5]], "relaxed_in": "r²SCAN", "starting_structure": "a calculated one from the Alexandria database"}, "ground_state": {"method": "r²SCAN", "program": "dft", "energy_above_hull_meV_per_atom": 87, "magnetic_order": "none"}, "notes_on_the_results": {"notes": ["The plasma frequency is 7.52 eV along a, 7.32 along c and 6.31 along b, with a root mean square of 7.07. On their own k-mesh, these sums have 0.42 states per eV and atom at the Fermi level.", "The resistivity times λ is 10.1 × 10⁻¹⁶ Ω m² along a, 10.5 along c and 13.6 along b, with a harmonic mean of 11.2.", "The remaining notes are on the crystal's structure and ground state.", "The crystal's relaxation moved far from the starting structure."]}, "run_times": {"this_property": ["r²SCAN single point with band energies (7 atoms, 240 k-points, bands at 85 k-points): 18 s on 4 vCPUs (AMD EPYC).", "r²SCAN single point with band energies, 6 runs (7 atoms, 240 k-points): from 10 s (bands at 238 k-points) to 23 s (bands at 1,410 k-points) on 16 vCPUs (AMD EPYC), summing to 90 s.", "BoltzTraP2, band interpolation and Boltzmann transport, 4 runs (7 atoms, 8 bands): from 14 s (85 irreducible k-points) to 25 s (1,410 irreducible k-points) on 4 vCPUs (AMD EPYC), summing to 73 s.", "Together these used 30 vCPU-minutes."]}}